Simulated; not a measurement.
{"formula": "K3SbSe4", "space_group": "R3c", "property": "relaxed structure and formation energy", "method": {"name": "r²SCAN+rVV10", "program": "dft", "known_error": "On compounds with a large volume per atom in our tests, it missed measured formation enthalpies by 0.06 eV per atom and volumes by 1.7% on average. Its competing phases and elements may have used one too. Put on one zero, their energies agreed within 0.13 meV per atom in nine of ten, but about one magnetic run in fifty ended in another state."}, "notes": ["The values with spin–orbit coupling rest on a further run, with no atom moved. All the others leave it out.", "The hull is built from a list of measured and predicted phases of these elements, in the same method. Most of those were relaxed by a learned potential and then loosely by DFT, which in a few left the potential's cell as it was.", "A label such as Se1 counts that element's sites, in the structure's order.", "The formation energy is relative to bcc K, rhombohedral Sb and trigonal Se.", "The gap in r²SCAN+rVV10 is typically 20 to 30% too narrow, by our tests."], "values": {"formation_energy_eV_per_atom": -1.027, "energy_above_hull_meV_per_atom": 0, "cohesive_energy_eV_per_atom": 3.07, "band_gap_eV": 1.76, "gap_is_direct": true, "least_direct_gap_eV": 1.76, "density_g_per_cm3": 3.67, "volume_Å3_per_atom": 31.41, "magnetic_order": "none", "formation_energy_with_spin_orbit_eV_per_atom": -1.026, "band_gap_with_spin_orbit_eV": 1.71, "least_direct_gap_with_spin_orbit_eV": 1.71, "dimensions_of_bonding": 3, "is_polar": true, "nearest_neighbours_Å": {"Sb–Se": 2.49, "K–Se": 3.24}, "neighbours": {"K": "7 Se at 3.24 to 3.95 Å [1 more Se at 4.42 Å]", "Sb": "4 Se (1 at 2.49 and 3 at 2.50 Å) [SbSe₄ tetrahedron]", "Se1": "1 Sb at 2.49 Å and 6 K (3 at 3.26 and 3 at 3.95 Å)", "Se2": "1 Sb at 2.50 Å and 5 K at 3.24 to 3.65 Å"}, "shortest_distances_of_other_pairs_Å": {"K–K": 3.99, "K–Sb": 3.99}, "lowest_mixture_of_other_formulas": [{"formula": "K3SbSe3", "space_group": "P2_13", "share_of_atoms": 0.438, "formation_energy_eV_per_atom": -1.13, "structure_is_from": "the Materials Project"}, {"formula": "K2Se3", "space_group": "Cmc2_1", "share_of_atoms": 0.312, "formation_energy_eV_per_atom": -0.957, "structure_is_from": "the Materials Project"}, {"formula": "KSbSe2", "space_group": "P-1", "share_of_atoms": 0.25, "formation_energy_eV_per_atom": -0.814, "structure_is_from": "the Materials Project"}], "energy_above_that_mixture_meV_per_atom": -30}, "measured": ["Measured at an unlisted temperature: a = 11.375 Å and c = 13.596 Å (Zeitschrift für Naturforschung B 44, 249, 1989; COD 7222866). The relaxed volume is 1.0% smaller. In the measured cell, the relaxed fractional coordinates put every atom within 0.07 Å of its measured place.", "Measured: volume 31.74 Å³/atom (diffraction)."], "structure": {"cell": {"a": 11.426, "c": 13.335}, "sites": [["K", "18b", 0.0058, 0.4723, 0], ["Sb", "6a", 0, 0, 0.0069], ["Se", "6a", 0, 0, 0.3202], ["Se", "18b", 0.0951, 0.5296, 0.735]], "relaxed_in": "r²SCAN+rVV10", "before_relaxation": {"source": "a measured one from the Crystallography Open Database", "space_group": "R3c", "cell": {"a": 11.375, "c": 13.596}, "sites": [["K", "18b", 0.0027, 0.4751, 0], ["Sb", "6a", 0, 0, 0.0035], ["Se", "6a", 0, 0, 0.3216], ["Se", "18b", 0.0968, 0.5338, 0.7305]]}}, "notes_on_the_results": {"notes": ["DFT reaches this structure both by itself and after a learned potential has taken the relaxation's first steps. No distortion of lower symmetry was looked for, except any that an order of spins or orbitals brings, so the crystal may be unstable against one.", "Another structure of this formula, one built by analogy with a form of K₃SbS₄, in space group Cmc2_1, lies 1 meV per atom above the crystal, which counts as a tie, and has nearly the same volume.", "No moments survive from a start with parallel spins.", "The band gap is direct, at Γ."]}, "run_times": {"relaxation_and_ground_state": ["r²SCAN+rVV10 single point, 4 runs (16 atoms): from 15 s (3×3×3 k-mesh) to 79 s (108 k-points) on 4 vCPUs, summing to 2.5 min.", "r²SCAN+rVV10 relaxation, 2 runs (16 atoms, 3×3×3 k-mesh): 27 s (5 steps) and 49 s (6 steps) on 4 vCPUs (Intel Xeon).", "r²SCAN+rVV10 single point with band energies, 2 runs (16 atoms, 3×3×3 k-mesh): 11 s (bands at 3 k-points) and 23 s (bands at 27 k-points) on 4 vCPUs (AMD EPYC).", "r²SCAN+rVV10+SOC single point with band energies (16 atoms, 3×3×3 k-mesh, bands at 8 k-points): 93 s on 4 vCPUs (Intel Xeon 6975P-C).", "Together these used 23 vCPU-minutes."]}}